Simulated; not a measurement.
{"material": "amorphous Ge₃₅As₁₇Se₄₈", "nominal_atomic_percent": {"As": 17.0, "Ge": 35.0, "Se": 48.0}, "how_its_cells_were_made": "A learned potential (a NEP) cooled 6 melts of about 100 atoms (starting temperature 1200 K) at 0.7 K/ps, under 0.3 GPa, and another, PET-MAD, annealed them. VASP, in r²SCAN+rVV10 without spin, then relaxed each glass's atoms and volume at 0 K. The melts were cooled under a load, which was chosen to bring six trial glasses near their measured densities. So fast a quench leaves more disorder than a real glass has, and the composition may really crystallise or unmix.", "cell": "Number 5 of 6. One cell's values scatter about the glass's.", "atoms_in_the_cell": {"As": 16, "Ge": 34, "Se": 47}, "structure": {"method": "A learned potential's quench, last relaxed in r²SCAN+rVV10 by our DFT code.", "cubic_cell_side_angstrom": 13.749, "positions_angstrom": {"As": [[12.65, 13.26, 9.4], [13.57, 2.85, 5.64], [8.11, 5.99, 4.06], [13.23, 2.41, 8.07], [7.08, 6.0, 1.86], [12.67, 4.7, 8.67], [10.44, 8.46, 3.26], [7.97, 8.41, 3.72], [0.44, 2.36, 2.22], [0.35, 5.17, 6.54], [11.15, 1.05, 8.22], [10.75, 1.96, 13.27], [8.97, 2.98, 7.48], [7.51, 11.49, 2.02], [9.53, 12.57, 11.99], [9.93, 2.59, 9.75]], "Ge": [[4.85, 2.44, 10.54], [11.51, 7.25, 0.01], [3.99, 8.21, 11.59], [4.14, 13.07, 1.94], [6.43, 4.09, 12.72], [11.2, 7.49, 5.48], [0.78, 9.93, 10.81], [12.96, 10.33, 4.84], [11.91, 1.68, 1.7], [13.47, 0.63, 11.42], [3.04, 6.29, 9.92], [2.79, 12.72, 10.02], [8.55, 0.68, 10.56], [9.54, 0.33, 3.09], [1.33, 0.53, 0.92], [11.1, 11.66, 10.32], [1.72, 7.83, 3.46], [4.33, 11.55, 11.67], [6.27, 5.78, 5.68], [6.75, 12.44, 4.17], [7.83, 9.3, 6.18], [10.33, 8.3, 9.41], [9.62, 4.11, 0.1], [2.14, 12.92, 5.19], [4.6, 5.71, 2.36], [2.96, 2.4, 7.7], [1.27, 4.66, 1.16], [6.74, 4.11, 7.51], [4.86, 8.74, 4.6], [0.18, 6.45, 11.78], [8.11, 8.34, 12.31], [5.53, 0.91, 8.62], [7.28, 10.27, 9.28], [10.6, 4.83, 7.33]], "Se": [[3.91, 13.05, 7.91], [12.65, 2.8, 12.04], [7.51, 3.58, 1.29], [5.78, 7.99, 13.17], [2.05, 1.82, 5.41], [8.62, 13.49, 5.2], [11.58, 6.06, 11.64], [5.27, 11.06, 1.34], [5.84, 7.84, 6.84], [3.43, 7.77, 1.77], [0.78, 7.71, 9.8], [7.84, 7.85, 9.85], [13.49, 12.47, 5.7], [10.31, 9.17, 0.5], [3.55, 0.57, 13.75], [13.64, 12.93, 13.32], [8.58, 5.08, 11.97], [1.89, 12.49, 2.55], [4.2, 5.27, 4.67], [0.13, 7.7, 0.05], [11.46, 5.07, 5.11], [10.3, 2.54, 3.29], [1.81, 4.79, 11.53], [0.0, 9.42, 2.77], [2.41, 10.15, 12.6], [10.07, 10.64, 8.45], [4.71, 9.82, 9.87], [1.27, 11.19, 8.91], [11.55, 13.11, 2.28], [7.68, 11.04, 11.76], [9.55, 7.07, 7.28], [0.85, 5.63, 3.53], [1.91, 1.17, 10.69], [10.65, 10.63, 4.27], [5.85, 10.94, 5.78], [5.74, 4.59, 9.62], [5.15, 0.42, 3.77], [3.7, 3.85, 1.28], [13.03, 8.62, 6.53], [7.53, 13.35, 8.69], [6.73, 1.51, 11.97], [7.94, 0.03, 1.3], [5.47, 2.25, 6.59], [2.55, 4.87, 7.55], [12.34, 10.12, 11.73], [10.99, 5.46, 1.54], [2.57, 8.8, 5.46]]}}, "density": {"method": "The volume that VASP's r²SCAN+rVV10 gave after the learned potential's quench.", "known_error": "It was about 4% under the measured density in 32 chalcogenide glasses and films.", "g_per_cm3": 4.72}, "thermal_conductivity": {"method": "Calculated by the harmonic theory of Allen and Feldman, in r²SCAN+rVV10 without spin, by our plane-wave PAW DFT code. That relaxed the cell's atoms again at its volume, to 0.003 eV/Å, and found its force constants by perturbation theory, at 300 eV and Γ. They were interpolated to 4×4×4 wavevectors, with the long-ranged forces of the Born charges. A mode's diffusivity sums its couplings to the others by the heat flux, and we gave that sum's delta function a Gaussian's standard deviation of 0.44 meV, which is four spacings of the lower half of the modes. The modes have Bose–Einstein statistics, and the structure is frozen at every temperature. Anharmonicity, the long free paths of sound waves, any electrons' heat and a film's interfaces are left out.", "known_error": "It usually reads low, and it failed its check on changes. For about 35 chalcogenide glasses and films at room temperature, it gave a median of about 0.75 of the measured value, and 0.6 to 1.15 for eight in ten. Most bulk selenides read about 0.7, as did Ge₂Sb₂Te₅, the best-measured film, while one laboratory's films and two Te-rich glasses mostly read high. It followed the changes among bulk Ge–Ga–Se glasses, but among like tellurides it did worse than assuming none. Other temperatures are unchecked, and many such glasses soften or crystallise below 600 K.", "at_300_k_w_per_m_k": 0.205, "along_x_y_and_z_at_300_k_w_per_m_k": [0.267, 0.19, 0.158], "by_temperature_w_per_m_k": {"100 K": 0.182, "150 K": 0.195, "200 K": 0.201, "250 K": 0.204, "300 K": 0.205, "400 K": 0.207, "500 K": 0.208, "600 K": 0.208}}, "dielectric_response": {"method": "Perturbation theory in r²SCAN+rVV10 by our DFT code, on one shifted k-point, with the ions' part from the harmonic modes at Γ. One soft mode can dominate that part in a cell.", "known_error": "These weren't checked against measurements, and defect levels in a quenched cell's gap can inflate them. In 99 chalcogenide cells the electronic constant was a median 6% above that of a method in VASP, and the static one 9%. In this cell, the program warned that the k-points may be too few for this response.", "electronic_dielectric_constant": 10.4, "static_dielectric_constant": 18.4, "mean_born_charges_e": {"As": 0.28, "Ge": 2.27, "Se": -1.73}}, "run_times": ["r²SCAN+rVV10 relaxation, perturbation theory with a field and Allen–Feldman sums in our DFT code (97 atoms): 879 s on 16 vCPUs (AMD EPYC)."]}